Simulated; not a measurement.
{"formula": "K2IrBr6", "space_group": "C2/m", "property": "band gap", "method": {"name": "HSE06, without phonons or spin–orbit coupling", "program": "dft", "known_error": "In our one test on a magnet of a 4d or 5d metal HSE06's gap was about 2 eV wider than the measured one, and in 44 magnetic insulators of 3d metals it missed by 0.7 eV on average."}, "notes": ["The least direct gap is taken within one spin.", "HSE06 with spin–orbit coupling isn't set up here for magnets.", "Spin–orbit coupling, which is left out, may change this gap.", "An atomic sphere holds only a third to three quarters of a 4d or 5d ion's spin.", "Coordinates of k are in the reciprocal axes of the conventional cell.", "The remaining notes are on the crystal's structure and ground state.", "Without a U, r²SCAN+rVV10 can turn an insulating oxide or halide with moments into a metal.", "The magnetic orders were compared without spin–orbit coupling, which is strong on Ir, and can change which is lowest.", "r²SCAN+rVV10 can give a metal moments that are too large, or that the real one lacks, and can choose the wrong order."], "values": {"band_gap_eV": 0.54, "gap_type": "indirect", "valence_top_at": "zone-boundary point k = (1, 0, 0)", "conduction_bottom_at": "Γ", "least_direct_gap_eV": 0.94, "least_direct_gap_at": "Γ", "band_gap_with_spin_orbit_eV": null, "sizes_of_the_largest_moments_within_atomic_spheres_μB": {"Ir": 0.62}}, "structure": {"cell": {"a": 11.994, "b": 7.311, "c": 7.542, "beta": 127.75}, "sites": [["K", "4i", 0.2482, 0, 0.7338], ["Ir", "2a", 0, 0, 0], ["Br", "4i", 0.2565, 0, 0.3007], ["Br", "8j", 0.0285, 0.2389, 0.7962]], "relaxed_in": "r²SCAN+rVV10", "starting_structure": "a calculated one from the Open Quantum Materials Database"}, "ground_state": {"method": "r²SCAN+rVV10", "program": "dft", "energy_above_hull_meV_per_atom": 6, "band_gap_eV": 0.0, "band_gap_with_spin_orbit_eV": 0.0, "magnetic_order": "ferromagnetic"}, "notes_on_the_results": {"notes": ["Both edges belong to the minority spin.", "The structure was relaxed as a metal's, since r²SCAN+rVV10 leaves it no gap.", "The remaining notes are on the crystal's structure and ground state.", "The crystal lies 6 meV per atom above another structure of this formula, one built by analogy with a form of K₂SnBr₆, in space group P4/mnc.", "Spin–orbit coupling takes the ground state's density of states at the Fermi level from 0.46 to 0.57 per eV per atom.", "Spin–orbit coupling takes the ground state's largest spin moment from 0.51 to 0.23 μB."]}, "run_times": {"this_property": ["HSE06 single point with band energies, 2 runs (9 atoms, 4×4×4 k-mesh, spin-polarised): 27 s (bands at 6 k-points) and 97 s (bands at 5 k-points) on 16 vCPUs.", "PBEsol+U single point (9 atoms, 2×2×2 k-mesh, spin-polarised): 9 s on 4 vCPUs (Intel Xeon).", "HSE06 single point (9 atoms, 4×4×4 k-mesh, spin-polarised): 50 s on 16 vCPUs (Intel Xeon).", "Together these used 47 vCPU-minutes."]}}